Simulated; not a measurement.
{"formula": "La2Rh4AuSb3", "space_group": "P-4m2", "property": "plasma frequency and Fermi velocity", "method": {"name": "r²SCAN", "program": "The DFT code and BoltzTraP2 26.3.1", "known_error": "In our tests on 28 metals, its plasma frequencies missed the measured ones by 13% in the median and were mostly too high, most of all in the magnets Fe and FeSn, at 1.7 and 2.6 times the measured."}, "notes": ["BoltzTraP2 interpolated the bands from 252 irreducible k-points. The sums over the Fermi surface are at 300 K, without spin–orbit coupling. The plasma frequency is Drude's, unscreened. All electrons are taken to have one mean free path λ, which isn't calculated. Correlations that make electrons heavier are left out."], "structure": {"cell": {"a": 4.418, "c": 10.926}, "sites": [["La", "2g", 0, 0.5, 0.2614], ["Rh", "1a", 0, 0, 0], ["Rh", "1b", 0.5, 0.5, 0], ["Rh", "2g", 0, 0.5, 0.6371], ["Au", "1c", 0.5, 0.5, 0.5], ["Sb", "1d", 0, 0, 0.5], ["Sb", "2g", 0, 0.5, 0.8687]], "relaxed_in": "r²SCAN", "starting_structure": "a calculated one from the Alexandria database"}, "values": {"plasma_frequency_eV": 3.08, "rms_fermi_velocity_1e5_m_per_s": 4.26, "resistivity_times_mean_free_path_1e-16_ohm_m2": 24.0, "lowest_plasma_frequency_eV": 2.15, "highest_plasma_frequency_eV": 3.45, "resistivity_times_mean_free_path_along_best_axis_1e-16_ohm_m2": 18.6, "resistivity_times_mean_free_path_along_worst_axis_1e-16_ohm_m2": 58.3}, "ground_state": {"method": "r²SCAN", "program": "dft", "energy_above_hull_meV_per_atom": 12, "magnetic_order": "none"}, "notes_on_the_results": {"notes": ["The plasma frequency is 3.45 eV in the ab plane and 2.15 along c, with a root mean square of 3.08. On their own k-mesh, these sums have 0.43 states per eV and atom at the Fermi level.", "The resistivity times λ is 18.6 × 10⁻¹⁶ Ω m² in the ab plane and 58.3 along c, with a harmonic mean of 24.0."]}, "run_times": {"this_property": ["r²SCAN single point with band energies (10 atoms, 200 k-points, bands at 50 k-points): 36 s on 4 vCPUs (AMD EPYC).", "r²SCAN single point with band energies, 4 runs (10 atoms, 200 k-points): from 16 s (bands at 105 k-points) to 35 s (bands at 320 k-points) on 16 vCPUs (AMD EPYC), summing to 1.8 min.", "BoltzTraP2, band interpolation and Boltzmann transport, 3 runs (10 atoms, 7 bands): from 2 s (50 irreducible k-points) to 3 s (252 irreducible k-points) on 4 vCPUs (AMD EPYC), summing to 8 s.", "Together these used 32 vCPU-minutes."]}}